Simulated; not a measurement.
{"formula": "TaV2Co5", "space_group": "I4/mmm", "property": "magnetocrystalline anisotropy and orbital moments", "method": {"name": "r²SCAN with spin–orbit coupling, in the projected form, by second variation, summed by tetrahedra, without the spins' canting", "program": "dft", "known_error": "On 20 ferromagnetic metals in our tests, given their measured structures and orders, it had the measured easy direction for 16 and the anisotropy constant within a factor of two for 10, but another order can reverse its sign. r²SCAN has no unique form for spins that can tilt. On 60 random magnets with small cells, in the DFT code but with smearing, older PAW data and coarser k-meshes, the spin–orbit part in its multicollinear form, which we trust less, differed from the projected form's by a median of 21%, and had the other sign for 6."}, "notes": ["These values belong to the calculated collinear order, which may well not be the real one, and another order would have others.", "The anisotropy field is 2K/M, the magnetic hardness is √(K/μ₀M²), and the bound on the energy product is for a coercivity as large as that field.", "With so heavy an element, second variation can be a third off a self-consistent result.", "The anisotropy is for 0 K, and includes the dipolar energy. We haven't tested the orbital moments against measurements.", "An element's sites are numbered as they come in the structure.", "The remaining notes are on the crystal's structure and ground state.", "r²SCAN puts the magnetic metals Cr, Fe and Co too low in energy beside many of their compounds, so one that has been made can seem unstable, most of all where that element is among its competing phases.", "r²SCAN can give a metal moments that are too large, or that the real one lacks, and can choose the wrong order."], "caution": "The crystal's structure or ground state is in some doubt; see the notes after the results.", "values": {"anisotropy_constant_MJ_per_m3": 0.35, "anisotropy_energy_meV_per_magnetic_atom": 0.03, "easy_axis": "c", "direction_is_clear_of_the_k_point_error": true, "anisotropy_field_T": 0.91, "magnetic_hardness_parameter": 0.69, "bound_on_the_energy_product_kJ_per_m3": 182, "spin_magnetisation_T": 0.96, "orbital_moments_μB": {"spins along c": {"Ta": 0.035, "V": -0.008, "Co1": 0.089, "Co2": 0.045}, "spins along a": {"Ta": 0.043, "V": 0.0, "Co1": 0.09, "Co2": 0.05}}}, "structure": {"cell": {"a": 4.088, "c": 11.79}, "sites": [["Ta", "2a", 0, 0, 0], ["V", "4e", 0, 0, 0.2577], ["Co", "2b", 0, 0, 0.5], ["Co", "8g", 0, 0.5, 0.129]], "relaxed_in": "r²SCAN", "starting_structure": "a calculated one from the Alexandria database"}, "ground_state": {"method": "r²SCAN", "program": "dft", "energy_above_hull_meV_per_atom": 54, "magnetic_order": "ferromagnetic"}, "notes_on_the_results": {"notes": ["Spin–orbit coupling is added to the collinear state by second variation. In r²SCAN the spin moments within atomic spheres are Ta −0.15, V 0.54, Co1 1.92, Co2 1.44 μB. The magnetic atoms are taken to be those of V, Co1 and Co2.", "The easy axis is c. Spins at right angles to it, along a, cost 0.0305 meV per magnetic atom more, so K = 0.347 MJ/m³, to within about 0.070 from the k-points and how they are summed.", "In meV per magnetic atom, the energy along a less that along c is made of +0.0319 from spin–orbit coupling in second variation with smearing, −0.0027 from removing the smearing and +0.0012 from the dipolar fields between the atoms (without a sample's shape). Half the change in each element's spin–orbit energy is Ta −0.0098, V +0.0237, Co +0.0128. That splits what two elements cause together equally between them, and would add up to the first part if second order were exact.", "Orbital moments are means over a site's atoms, projected on orthogonalised (Löwdin) atomic orbitals, in second variation, and positive where parallel to the atom's spin.", "The dipolar part is summed over the spin density of the run without spin–orbit coupling. It leaves out each atom's field on itself, taking an atom to be all the points that lie nearest to it.", "In its projected form, r²SCAN sees the spin density only along the direction that is being tested, so a tilt of the spins away from that direction has no exchange field. Symmetry lets the spins cant when they lie along some of these directions. The projected form leaves out the energy of that canting, which can exceed the whole anisotropy, and reverse its sign.", "The finest k-mesh has 13,824 points. The directions' energies are summed on it by tetrahedra, which have no smearing but converge more slowly with the k-mesh. The density, the spin and orbital moments and the elements' shares have a Gaussian smearing of 0.1 eV. The PAW data and the cutoff, of 561 eV, are the defaults of the DFT code.", "The remaining notes are on the crystal's structure and ground state.", "The crystal's relaxation moved far from the starting structure."]}, "run_times": {"this_property": ["r²SCAN single point (8 atoms, 512 k-points, spin-polarised): 29 s on 4 vCPUs (Intel Xeon).", "NumPy and SciPy, dipolar sum over the spin density: 4 s on 4 vCPUs (Intel Xeon).", "r²SCAN single point with force-theorem magnetic anisotropy, continued from the converged state, 3 runs (8 atoms, 512 k-points, spin-polarised): from 82 s to 7.5 min (13,824-point k-mesh for the non-self-consistent bands) on 4 vCPUs (Intel Xeon), summing to 13 min.", "Together these used 53 vCPU-minutes."]}}